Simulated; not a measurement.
{"series": "Binding of C₂H₃N₃, to give M(I) with 2 × 1,2,4-triazole, at a net charge of +1", "what_changes": "the element M", "about": "These values are gathered from the members' own records, and the series may have further members that aren't given here. A pair of members is compared in the methods that have both. The methods disagree on it if two put it in opposite orders, each by more than any stated margin, and it's otherwise too close to tell if one is within that margin. Signs are counted likewise. A percentage is null where the mean size is within the margin. Agreement between methods doesn't show that they're right.", "quantities": [{"quantity": "log₁₀ K of binding, with 12 outer waters", "methods_and_checks": ["Single points in def2-TZVPD and SMD water, with any CCSD(T) in a local approximation (DLPNO) and near its basis limit, on B3LYP-D4's structures and vibrations of the lowest forms that a learned potential proposed, at 25 °C. Any CCSD(T) has ωB97M-V's outer waters. All methods share their arrangements, which scatter by about 6 kJ/mol a solute, so small differences between members may be chance. Against 553 binding constants that were measured, or follow from measured constants, ωB97M-V's values with 12 outer waters were 2.5 powers of ten off on average (50% of their mean size), with a mean error of +1.8. The other methods' average misses were: PBE0-D3(BJ) 3.3, r²SCAN-D4 2.9, CCSD(T) 2.5 (on 131). Between like-charged cases that differ only in the ion or the ligand, the 2741 changes were off by 67% of their measured mean size, and 92% of the 1754 of a power of ten or more had the right sign. Within one oxidation state, the 2708 changes were off by 67% of their measured mean size, and 92% of the 1736 of a power of ten or more had the right sign. The check of ωB97M-V, whose marks were 2 powers of ten, 50% and 85%, was missed."], "members": [{"member": "Cu", "note": "[Cu(C₂H₃N₃)(H₂O)₂]⁺ + C₂H₃N₃ ⇌ [Cu(C₂H₃N₃)₂(H₂O)]⁺ + H₂O. Its record lists a doubt.", "ωB97M-V": 3.4, "PBE0-D3(BJ)": 4.8, "r²SCAN-D4": 3.9}, {"member": "Ag", "note": "[Ag(C₂H₃N₃)(H₂O)₂]⁺ + C₂H₃N₃ ⇌ [Ag(C₂H₃N₃)₂]⁺ + 2 H₂O.", "ωB97M-V": 3.3, "PBE0-D3(BJ)": 6.3, "r²SCAN-D4": 4.2, "CCSD(T)": 5.0}, {"member": "Au", "note": "[Au(C₂H₃N₃)(H₂O)]⁺ + C₂H₃N₃ ⇌ [Au(C₂H₃N₃)₂]⁺ + H₂O.", "ωB97M-V": 6.9, "PBE0-D3(BJ)": 7.5, "r²SCAN-D4": 6.7, "CCSD(T)": 8.2}], "agreement": {"margin": 0.5, "all methods": {"on_each_member's_sign": {"agree": 3, "disagree": 0}, "on_each_pair's_order": {"agree": 2, "disagree": 0, "too_close_to_tell": 1}}, "PBE0-D3(BJ) against ωB97M-V": {"on_each_member's_sign": {"agree": 3, "disagree": 0}, "on_each_pair's_order": {"agree": 2, "disagree": 0, "too_close_to_tell": 1}, "mean_difference": 1.67, "mean_absolute_difference_as_percent_of_the_mean_size": 36.8, "mean_absolute_difference_in_changes_between_members_as_percent_of_their_mean_size": 66.7}, "r²SCAN-D4 against ωB97M-V": {"on_each_member's_sign": {"agree": 3, "disagree": 0}, "on_each_pair's_order": {"agree": 2, "disagree": 0, "too_close_to_tell": 1}, "mean_difference": 0.4, "mean_absolute_difference_as_percent_of_the_mean_size": 11.8, "mean_absolute_difference_in_changes_between_members_as_percent_of_their_mean_size": 30.6}, "CCSD(T) against ωB97M-V": {"on_each_member's_sign": {"agree": 2, "disagree": 0}, "on_each_pair's_order": {"agree": 1, "disagree": 0}, "mean_difference": 1.5, "mean_absolute_difference_as_percent_of_the_mean_size": 29.4, "mean_absolute_difference_in_changes_between_members_as_percent_of_their_mean_size": 11.1}}}, {"quantity": "log₁₀ K of binding, with no outer waters", "methods_and_checks": ["Single points in def2-TZVPD and SMD water, with any CCSD(T) in a local approximation (DLPNO) and near its basis limit, on B3LYP-D4's structures and vibrations of the lowest forms that a learned potential proposed, at 25 °C. Each species' form was chosen by ωB97M-V, allowing for outer waters, and so needn't be its lowest without them, or in another method. Against 553 binding constants that were measured, or follow from measured constants, ωB97M-V's values with no outer waters were 9.3 powers of ten off on average (185% of their mean size), with a mean error of +9.3. The other methods' average misses were: PBE0-D3(BJ) 10.0, r²SCAN-D4 10.1, LC-ωPBE-D3(BJ) 10.4, CCSD(T) 9.1 (on 188). Between like-charged cases that differ only in the ion or the ligand, the 2741 changes were off by 121% of their measured mean size, and 93% of the 1754 of a power of ten or more had the right sign. Within one oxidation state, the 2708 changes were off by 120% of their measured mean size, and 93% of the 1736 of a power of ten or more had the right sign. The check of ωB97M-V, whose marks were 2 powers of ten, 50% and 85%, was missed."], "members": [{"member": "Cu", "note": "[Cu(C₂H₃N₃)(H₂O)₂]⁺ + C₂H₃N₃ ⇌ [Cu(C₂H₃N₃)₂]⁺ + 2 H₂O. Its record lists a doubt.", "ωB97M-V": 4.5, "PBE0-D3(BJ)": 5.6, "r²SCAN-D4": 4.8, "LC-ωPBE-D3(BJ)": 6.2, "CCSD(T)": 6.8}, {"member": "Ag", "note": "[Ag(C₂H₃N₃)(H₂O)₂]⁺ + C₂H₃N₃ ⇌ [Ag(C₂H₃N₃)₂]⁺ + 2 H₂O.", "ωB97M-V": 3.5, "PBE0-D3(BJ)": 5.0, "r²SCAN-D4": 4.4, "LC-ωPBE-D3(BJ)": 5.3, "CCSD(T)": 5.3}, {"member": "Au", "note": "[Au(C₂H₃N₃)(H₂O)]⁺ + C₂H₃N₃ ⇌ [Au(C₂H₃N₃)₂]⁺ + H₂O.", "ωB97M-V": 8.0, "PBE0-D3(BJ)": 9.2, "r²SCAN-D4": 8.7, "LC-ωPBE-D3(BJ)": 9.4, "CCSD(T)": 9.3}], "agreement": {"margin": 0.5, "all methods": {"on_each_member's_sign": {"agree": 3, "disagree": 0}, "on_each_pair's_order": {"agree": 2, "disagree": 0, "too_close_to_tell": 1}}, "PBE0-D3(BJ) against ωB97M-V": {"on_each_member's_sign": {"agree": 3, "disagree": 0}, "on_each_pair's_order": {"agree": 3, "disagree": 0}, "mean_difference": 1.27, "mean_absolute_difference_as_percent_of_the_mean_size": 23.7, "mean_absolute_difference_in_changes_between_members_as_percent_of_their_mean_size": 8.9}, "r²SCAN-D4 against ωB97M-V": {"on_each_member's_sign": {"agree": 3, "disagree": 0}, "on_each_pair's_order": {"agree": 2, "disagree": 0, "too_close_to_tell": 1}, "mean_difference": 0.633, "mean_absolute_difference_as_percent_of_the_mean_size": 11.9, "mean_absolute_difference_in_changes_between_members_as_percent_of_their_mean_size": 13.3}, "LC-ωPBE-D3(BJ) against ωB97M-V": {"on_each_member's_sign": {"agree": 3, "disagree": 0}, "on_each_pair's_order": {"agree": 3, "disagree": 0}, "mean_difference": 1.63, "mean_absolute_difference_as_percent_of_the_mean_size": 30.6, "mean_absolute_difference_in_changes_between_members_as_percent_of_their_mean_size": 8.9}, "CCSD(T) against ωB97M-V": {"on_each_member's_sign": {"agree": 3, "disagree": 0}, "on_each_pair's_order": {"agree": 3, "disagree": 0}, "mean_difference": 1.8, "mean_absolute_difference_as_percent_of_the_mean_size": 33.8, "mean_absolute_difference_in_changes_between_members_as_percent_of_their_mean_size": 22.2}}}, {"quantity": "the product's shortest bond from the centre to that ligand, in Å", "methods_and_checks": ["B3LYP-D4 in C-PCM water, with no outer waters. Each species' form was chosen by ωB97M-V, allowing for outer waters, and so needn't be its lowest without them, or in another method."], "members": [{"member": "Cu", "note": "In [Cu(C₂H₃N₃)₂]⁺.", "B3LYP-D4": 1.894}, {"member": "Ag", "note": "In [Ag(C₂H₃N₃)₂]⁺.", "B3LYP-D4": 2.105}, {"member": "Au", "note": "In [Au(C₂H₃N₃)₂]⁺.", "B3LYP-D4": 2.032}]}]}